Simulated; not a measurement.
{"subject": "Diffusion of one Sn adatom on Mo(211)", "series": ["Adatoms on Mo(211), in which the adatom changes", "Sn adatoms on metals' bcc (211) faces, in which the substrate's metal changes"], "substrate": "The cell has Mo₈₄ and one adatom, in 10.89 × 13.34 Å at 90°, and is 23.2 Å high. It was cut from the bcc crystal (a = 3.143 Å in r²SCAN+rVV10), with close-packed rows along x, and its lowest 36 atoms are held. The clean slab was relaxed in each semilocal method, also from one random shake, which found nothing lower by over 0.02 eV. No other reconstruction was tried, whatever the real face does.", "method": {"r²SCAN+rVV10": "Plane-wave PAW in the DFT code, with a cutoff of 450 eV (the middle of a smooth one), 3 × 3 k-points centred on Γ, Gaussian smearing of 0.15 eV extrapolated to zero, and a dipole correction. Sites and saddles were run without spin, unless a test of each found a lower magnetic state. Each site and saddle is converged to 0.03 eV/Å on DFT's own forces, and each saddle's DFT curvature along its path is negative or nearly zero, unless a doubt says otherwise. Forces had an SCF tolerance of 1e-6 eV an atom, which is looser than the default. Each energy had the default, and the program's search for lower electronic states. In a magnetic slab that search keeps the order of the slab's moments.", "PBEsol": "Converged in the same way at its own lattice constant (-0.4%), with a cutoff of 420 eV. Its points began at r²SCAN+rVV10's, and it had no search of its own for other sites or paths.", "RPBE": "Converged in the same way at its own lattice constant (+1.0%), with a cutoff of 420 eV. Its points began at r²SCAN+rVV10's, and it had no search of its own for other sites or paths.", "search": "The learned potential PET-MAD-S v1.6.0, corrected to this case's 29 r²SCAN+rVV10 points, proposed the structures. From 9 unlike places it found 1 site and traced 2 paths between sites, and 4 exchanges with one surface atom, of which DFT followed the lowest if it came within about 0.6 eV of the hops. Every energy here is DFT's, but which sites a saddle joins, and the stability of each point in other directions, rest on that corrected potential.", "left_out": "The energies have no zero-point or thermal part, and no spin–orbit coupling. The cell is neutral, and the surface has no defects but those named."}, "known_errors": ["Against 87 measured barriers on flat faces, mostly of metals, r²SCAN+rVV10's median error is 26% (0.08 eV), more often too high than too low, which misses our mark of 20%. Between cases that share an adatom or a substrate and differ by over 0.1 eV, it has the right order in 169 of 186 pairs, with a mean error of 47% of the mean difference. The measurements have errors too, and those of different laboratories sometimes differ severalfold. On the 67 that all three have, the median errors are 25% in r²SCAN+rVV10, 26% in PBEsol and 19% in RPBE.", "Against 26 measured adsorption energies of metal atoms, nearly all on metals, r²SCAN+rVV10's median error is 26% (0.53 eV; always guessing the measured median gives 15%), and it binds too strongly in 21. That misses our mark of 10%.", "A harder search from other starts, begun on another potential, was made for 24 random cases of this sort. It changed none of 31 barriers by over 0.03 eV, and 2 more had a value in only one of the searches. Rearranged structures are only met by chance, and it met one over 0.1 eV below the usual search's lowest in 1 of those cases. In one its lowest site was 1.6 eV (20%) higher.", "In 15 random cases on flat metals, two more layers with a finer k-mesh and more vacuum changed barriers by a mean of 0.01 eV (2% of their mean size) and at most 0.03 eV, and adsorption energies by a mean of 0.04 eV (1% or less of their mean size) and at most 0.14 eV. In 1 case the larger cell gave no barrier. In one more the two cells' lowest sites were unlike structures, 2.8 eV apart.", "In 11 random cases on flat metals, a wider cell changed barriers by a mean of 0.01 eV (3% of their mean size) and at most 0.07 eV, and adsorption energies by a mean of 0.04 eV (1% of their mean size) and at most 0.11 eV. In one more the two cells' lowest sites were unlike structures, 1.1 eV apart."], "meanings": "An adsorption energy is from the clean slab and the free atom, and is negative where the atom binds. A barrier for hopping is the highest saddle on the lowest route that was found from the adatom's lowest site to a copy of it, less that site's energy. A structure counts as rearranged, and not as a site, if an atom of the slab has left its place, or if the adatom lies over 2 Å below where it would touch the slab from above (by covalent radii). In an exchange the adatom takes a surface atom's place, and that atom becomes the adatom. Its barrier also counts from the lowest site.", "doubts": ["Some of these results are doubtful; see the notes after them."], "energies_eV": {"barrier for hopping, in the easiest direction": {"r²SCAN+rVV10": 0.399, "PBEsol": 0.379, "RPBE": 0.326}, "barrier for hopping, in any other direction": {"r²SCAN+rVV10": 1.696, "PBEsol": 1.69, "RPBE": 1.415}, "barrier for exchange with a surface atom": {"r²SCAN+rVV10": 1.743, "PBEsol": 1.673, "RPBE": 1.548}, "adsorption energy": {"r²SCAN+rVV10": -5.304, "PBEsol": -5.37, "RPBE": -4.377}, "energy after an exchange, from the adatom's lowest site": {"r²SCAN+rVV10": 1.071}}, "agreement_between_methods": ["The barrier for hopping spans 0.073 eV among these 3 methods, or 20% of their mean size.", "The adsorption energy spans 0.993 eV among these 3 methods, or 20% of their mean size.", "Of the easiest hop and exchange, the easiest hop is lower in r²SCAN+rVV10, PBEsol and RPBE.", "They agree on the sign of each energy that more than one of them gives."], "rates_per_second": {"about": "At 25, 100, 250 and 400 °C, for crossing one copy of that saddle from the site that its barrier counts from, by transition-state theory with no tunnelling or recrossing. Every method takes r²SCAN+rVV10's prefactors, which treat the adatom alone, on a held slab, as a quantum harmonic oscillator. The prefactors haven't been checked against measurements, and an error of 0.1 eV in a barrier changes a rate 49-fold at 25 °C and 5.6-fold at 400 °C.", "hopping, in the easiest direction": {"prefactor": "1.9e12, 1.9e12, 1.9e12, 1.9e12 (from vibrations of 1.9, 3.3 and 4.0 THz at the site, and 3.4 and 4.0 THz across the saddle)", "r²SCAN+rVV10": "3.4e5, 7.7e6, 2.7e8, 1.9e9", "PBEsol": "7.4e5, 1.4e7, 4.2e8, 2.7e9", "RPBE": "5.8e6, 7.4e7, 1.4e9, 6.8e9", "fastest_over_slowest": "17, 9.7, 5, 3.5"}, "hopping, in any other direction": {"prefactor": "2.8e12, 2.8e12, 2.8e12, 2.8e12 (from vibrations of 1.9, 3.3 and 4.0 THz at the site, and 2.2 and 4.2 THz across the saddle)", "r²SCAN+rVV10": "6.1e-17, 3.5e-11, 1.3e-4, 5.6e-1", "PBEsol": "7.7e-17, 4.2e-11, 1.5e-4, 6.2e-1", "RPBE": "3.4e-12, 2.2e-7, 6.6e-2, 7.1e1", "fastest_over_slowest": "5.6e4, 6.2e3, 5.1e2, 1.3e2"}, "exchange with a surface atom": {"prefactor": "1.9e12, 1.9e12, 1.9e12, 1.9e12 (assumed to be that for hopping in the easiest direction, so these rates may be tenfold off or more)", "r²SCAN+rVV10": "6.5e-18, 5.4e-12, 3.0e-5, 1.7e-1", "PBEsol": "9.9e-17, 4.8e-11, 1.4e-4, 5.6e-1", "RPBE": "1.3e-14, 2.3e-9, 2.3e-3, 4.8e0", "fastest_over_slowest": "2.0e3, 4.3e2, 76, 29"}}, "routes_in_r²SCAN+rVV10": {"barrier for hopping, in the easiest direction": "The route runs along the close-packed rows. On the corrected potential the route has 1 move, of 2.7 Å, and advances by (2.7, 0.0) Å.", "barrier for hopping, in any other direction": "The route runs across the close-packed rows. On the corrected potential the route has 1 move, of 4.5 Å, and advances by (0.0, 4.5) Å.", "barrier for exchange with a surface atom": "On the corrected potential the Mo atom that is pushed out ends 5.3 Å from where the adatom was, across the close-packed rows."}, "sites_and_saddles_in_r²SCAN+rVV10": {"lowest site": {"nearest_neighbours_A": "1 Mo at 2.80, 2 Mo at 2.86, 3 Mo at 3.15", "height_over_the_clean_slab's_outermost_atom_A": 1.47, "most_displaced_atom_of_the_slab": "Mo, by 0.11 Å", "adatom's_Bader_charge_e": -0.31, "adatom's_Hirshfeld_moment_muB": 0.01, "cell's_moment_muB": 0.33, "change_in_the_work_function_eV": 0.16, "atoms_around_the_adatom_A": "Sn 0.00 0.00 0.00; Mo 0.88 0.00 -2.66; Mo -0.98 2.25 -1.46; Mo -0.98 -2.25 -1.46; Mo 1.77 2.18 -1.43; Mo 1.77 -2.18 -1.43; Mo -1.89 0.00 -2.52"}, "saddle of the hop in the easiest direction": {"energy_over_the_lowest_site_eV": 0.399, "nearest_neighbours_A": "2 Mo at 2.80, 1 Mo at 2.82", "height_over_the_clean_slab's_outermost_atom_A": 1.6, "most_displaced_atom_of_the_slab": "Mo, by 0.10 Å", "adatom's_Bader_charge_e": -0.19, "adatom's_Hirshfeld_moment_muB": 0.01, "cell's_moment_muB": 0.51, "change_in_the_work_function_eV": 0.15, "adatom's_rough_share_of_the_motion_along_the_path": 0.95, "atoms_around_the_adatom_A": "Sn 0.00 0.00 0.00; Mo 0.49 -2.26 -1.58; Mo 0.49 2.26 -1.58; Mo -0.43 0.00 -2.79; Mo -2.17 -2.20 -1.57; Mo -2.17 2.20 -1.57; Mo 2.28 0.00 -2.68; Mo -3.15 0.00 -2.69"}, "saddle of the hop in another direction": {"energy_over_the_lowest_site_eV": 1.696, "nearest_neighbours_A": "1 Mo at 2.73, 1 Mo at 2.75", "height_over_the_clean_slab's_outermost_atom_A": 2.36, "most_displaced_atom_of_the_slab": "Mo, by 0.06 Å", "adatom's_Bader_charge_e": -0.1, "adatom's_Hirshfeld_moment_muB": 0.01, "cell's_moment_muB": 0.26, "change_in_the_work_function_eV": 0.2, "adatom's_rough_share_of_the_motion_along_the_path": 0.98, "atoms_around_the_adatom_A": "Sn 0.00 0.00 0.00; Mo 1.40 0.00 -2.34; Mo -1.41 0.00 -2.36; Mo 0.40 2.21 -3.44; Mo 0.39 -2.22 -3.44; Mo 4.05 0.00 -2.33; Mo -4.08 0.00 -2.33"}, "saddle of the exchange": {"energy_over_the_lowest_site_eV": 1.743, "nearest_neighbours_A": "1 Mo at 2.80, 1 Mo at 2.86, 1 Mo at 2.88, 1 Mo at 3.05, 1 Mo at 3.07", "height_over_the_clean_slab's_outermost_atom_A": 1.21, "most_displaced_atom_of_the_slab": "Mo, by 1.40 Å, with its neighbours 1 Mo at 2.42, 1 Mo at 2.44, 1 Mo at 2.65 Å", "adatom's_Bader_charge_e": -0.34, "adatom's_Hirshfeld_moment_muB": 0.01, "cell's_moment_muB": 0.53, "change_in_the_work_function_eV": 0.09, "adatom's_rough_share_of_the_motion_along_the_path": 0.39, "atoms_around_the_adatom_A": "Sn 0.00 0.00 0.00; Mo -1.29 0.71 -2.38; Mo 1.51 0.64 -2.34; Mo 0.15 -2.79 -0.68; Mo 2.41 -1.49 -1.14; Mo -0.27 2.82 -1.18; Mo -2.78 -1.53 -1.25; Mo 0.54 -1.59 -3.51; Mo 2.45 2.85 -1.20"}, "end of the exchange": {"energy_over_the_lowest_site_eV": 1.071, "nearest_neighbours_A": "1 Mo at 2.79, 1 Mo at 2.84, 2 Mo at 2.85, 1 Mo at 3.01, 1 Mo at 3.02, 1 Mo at 3.06", "height_over_the_clean_slab's_outermost_atom_A": 0.48, "most_displaced_atom_of_the_slab": "Mo, by 2.77 Å, with its neighbours 1 Mo at 2.40, 1 Mo at 2.41, 1 Mo at 2.73 Å", "place": "in the place of the atom that it pushed out", "adatom's_Bader_charge_e": -0.31, "adatom's_Hirshfeld_moment_muB": 0.0, "cell's_moment_muB": 0.44, "change_in_the_work_function_eV": -0.06, "atoms_around_the_adatom_A": "Sn 0.00 0.00 0.00; Mo -1.01 2.04 -1.61; Mo -2.79 -0.23 -0.50; Mo 0.78 -2.68 0.57; Mo 2.79 -0.30 -0.50; Mo 0.82 -0.25 -2.89; Mo 1.75 1.92 -1.54; Mo -0.99 -2.48 -1.49; Mo -1.88 -0.25 -2.81; Mo 1.77 -2.49 -1.61"}}, "clean_surface": {"work_function_eV": {"r²SCAN+rVV10": 4.17, "PBEsol": 4.17, "RPBE": 3.91}, "top_layer's_d_band_centre_from_the_Fermi_level_eV": {"r²SCAN+rVV10": {"Mo": -0.21}}, "largest_Hirshfeld_moment_of_an_atom_muB": {"r²SCAN+rVV10": 0.22, "PBEsol": 0.0, "RPBE": 0.0}}, "free_atom": {"moment_muB": {"r²SCAN+rVV10": 2.0, "PBEsol": 2.0, "RPBE": 2.0}, "has_fractional_occupations_in": ["PBEsol"]}, "notes_on_the_results": {"doubts": ["The clean slab is magnetic in r²SCAN+rVV10 (up to 0.22 μB on an atom), but not in PBEsol and RPBE. That magnetism may be an error of the functional, which its values then carry."]}, "run_times": ["r²SCAN+rVV10 relaxation of a bulk metal in the DFT code (1 atoms): 9 s on 8 vCPUs (AMD EPYC).", "r²SCAN+rVV10 relaxation of a clean slab (84 atoms): 2,131 s on 16 vCPUs (AMD EPYC).", "search for sites and paths on the learned potential PET-MAD-S v1.6.0 (85 atoms): 173 s on 8 vCPUs (Intel Xeon).", "r²SCAN+rVV10 single points that steer the search in the DFT code, 3 runs (85 atoms): 14 to 24 s each on one H100.", "search for sites and paths on the learned potential PET-MAD-S v1.6.0, corrected to the DFT points so far, 4 runs (85 atoms): 220 to 410 s each on 8 vCPUs (AMD EPYC, Intel Xeon).", "r²SCAN+rVV10 points that settle a minimum, and its search for lower states, in the DFT code, 3 runs (85 atoms): 125 to 163 s each on one H100.", "r²SCAN+rVV10 points that settle a saddle, and its search for lower states, in the DFT code, 3 runs (85 atoms): 128 to 156 s each on one H100.", "r²SCAN+rVV10 single point of a clean slab, with the search for lower states, in the DFT code (84 atoms): 2,612 s on 16 vCPUs (AMD EPYC).", "r²SCAN+rVV10 states of a free atom in the DFT code (1 atoms): 148 s on 8 vCPUs (AMD EPYC).", "r²SCAN+rVV10 single points for the adatom's vibrations in the DFT code, 3 runs (85 atoms): 61 to 72 s each on one H100.", "PBEsol relaxation of a bulk metal in the DFT code (1 atoms): 7 s on 8 vCPUs (AMD EPYC).", "PBEsol relaxation of a clean slab, 2 runs (84 atoms): 53 to 301 s each on 16 vCPUs (AMD EPYC).", "PBEsol single point of a clean slab, with the search for lower states, in the DFT code (84 atoms): 290 s on 16 vCPUs (AMD EPYC).", "PBEsol states of a free atom in the DFT code (1 atoms): 70 s on 8 vCPUs (AMD EPYC).", "PBEsol points that settle a minimum, and its search for lower states, in the DFT code (85 atoms): 33 s on one H100.", "PBEsol points that settle a saddle, and its search for lower states, in the DFT code, 3 runs (85 atoms): 38 to 49 s each on one H100.", "RPBE relaxation of a bulk metal in the DFT code (1 atoms): 7 s on 8 vCPUs (AMD EPYC).", "RPBE relaxation of a clean slab, 2 runs (84 atoms): 43 to 375 s each on 16 vCPUs (AMD EPYC).", "RPBE single point of a clean slab, with the search for lower states, in the DFT code (84 atoms): 322 s on 16 vCPUs (AMD EPYC).", "RPBE states of a free atom in the DFT code (1 atoms): 39 s on 8 vCPUs (AMD EPYC).", "RPBE points that settle a minimum, and its search for lower states, in the DFT code (85 atoms): 41 s on one H100.", "RPBE points that settle a saddle, and its search for lower states, in the DFT code, 3 runs (85 atoms): 40 to 48 s each on one H100."]}